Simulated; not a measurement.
{"step": "PH3* → PH2* + H*", "face": "NiSi(111)", "about": "Part of a network of reactions for the thermal atomic layer deposition of NiSi on itself. The slab was cut from the crystal at rev-vdW-DF2's lattice (a = 5.156, b = 3.364, c = 5.600 Å), and is 8.2 Å thick, with its lowest 57% of atoms held and Ni and Si outermost. In rev-vdW-DF2 it had the lowest surface energy, by only 1 to 3%, of 39 endings of 9 low-index faces that aren't polar, each in its smallest cell, at chemical potentials midway between those of the film's equilibria with its two neighbouring solids. In rev-vdW-DF2's tests of this slab with Cl, CO and an adatom, a finer k-mesh than the energies' moved an energy of adsorption by up to 0.01 eV (0.8%), a wider cell (where the site was the same) by 0.009 eV (0.7%), and more held layers by 0.03 eV (2.3%), where the percentages are of those energies' mean size.", "method": "Plane-wave PAW DFT in our DFT code. rev-vdW-DF2 made the structures and vibrations, from starts that learned potentials proposed, and r²SCAN+rVV10, optB88-vdW and RPBE are single points on those structures. optB88-vdW is close kin to rev-vdW-DF2, so their agreement shows little, and RPBE has no dispersion, so it binds large fragments too weakly. A star marks what is adsorbed. Each fragment is alone in its cell on a clean face, where a film that grows is crowded and rough. Energies are electronic, with no zero-point energy unless they say so. The slab is Ni42Si48, with its lowest 51 atoms held, in a cell of 1.16 nm² by 25 Å, with a dipole correction. Its k-mesh is 2×2 shifted for structures and 3×3 shifted for energies, which are extrapolated from a Gaussian smearing of 0.2 eV. Each energy had a search for lower electronic states. rev-vdW-DF2's also tested for a magnet, and the other methods have spin only where it found one. Wavenumbers are with the slab held still, so by the reduced mass the stretch of a bond to one of its atoms is too low, by up to about half where that atom is much the lighter. Reactants and products are each at their lowest found, and apart, from runs that aren't among those timed here. Free molecules and solids were relaxed in rev-vdW-DF2 too, in cells and meshes of their own, and each method has one cutoff for them and the slab. Atoms count as bonded within 1.22 times the sum of their covalent radii plus 0.1 Å, and hollows of different stacking aren't told apart.", "search": "The learned potential PET-MAD began 18 scans and 40 guesses with the bonds half made, and refined the lowest, which it also tried at 24 other places. Another learned potential climbed from 32 copies of the lowest tops. DFT tried 4 of the lowest paths, and a lower one may exist. Moves between sites and conformers are taken to be faster than the step. One calculator jumped between all these structures, which is the likely cause of any warning on its trajectory's energy.", "known_errors": ["Against 15 barriers of small molecules on Ru, Rh, Ir and NiAl, derived from measurements (three are those of functionals that match molecular beams, one of them RPBE), the mean absolute error was 0.41 eV (46% of the mean size) in rev-vdW-DF2, 0.50 (55%) in r²SCAN+rVV10, 0.35 (39%) in optB88-vdW and 0.16 (18%) in RPBE. On average rev-vdW-DF2 put the 7 from the gas 0.56 eV (77%) too low, the 5 splittings on the surface 0.29 eV (31%) too low and the 3 recombinations 0.28 eV (22%) too high. In rev-vdW-DF2, 29 differences between them of over 0.2 eV (0.87 on average) were 58% off, and 86% had the right sign. So rev-vdW-DF2 missed our pass mark (0.2 eV and 25%, with differences under 50% off and 85% right in sign). RPBE met it. Trends between faces are barely tested. No measured case had a halogen, a precursor or a large ligand, or was on Mo or a silicide.", "A random 162 steps were searched again on PET-MAD alone, about three times as hard and from another seed. In rev-vdW-DF2 its top was over 0.1 eV lower (about 14% of a typical barrier) in 24, and that much higher in 11. Only 10 of the lower ones were converged saddles that lead to the products, and those were at most 0.5 eV lower.", "As a test of the program alone, VASP made r²SCAN+rVV10 single points on the same structures for 1099 steps of smaller fragments without spin. Its barriers differed from our DFT code's by a mean 0.004 eV (0.6% of their mean size), and by at most 0.03."], "outcome": "The top is a saddle that was converged on DFT's forces, with a negative curvature along its mode. DFT relaxations from its two sides gave the structures before and after it. Those could stop at 0.05 eV/Å, so either may be a shelf and no true minimum.", "top_above_the_reactants_eV": {"rev-vdW-DF2": 0.34, "r²SCAN+rVV10": 0.32, "optB88-vdW": 0.41, "RPBE": 0.42, "range": "0.10 eV, 27% of their mean size (0.09 eV without RPBE)"}, "top_above_the_free_molecule_eV": {"rev-vdW-DF2": -0.48, "r²SCAN+rVV10": -0.64, "optB88-vdW": -0.37, "RPBE": 0.1, "range": "0.74 eV, 186% of their mean size (0.27 eV without RPBE)", "signs": "differ, but only by RPBE's"}, "reaction_energy_eV": {"rev-vdW-DF2": -0.86, "r²SCAN+rVV10": -1.05, "optB88-vdW": -0.85, "RPBE": -0.85, "range": "0.20 eV, 22% of their mean size (0.20 eV without RPBE)", "signs": "agree"}, "rates": {"about": "By transition-state theory, at kT/h over the highest in free energy of the top and the two sides, with no tunnelling, diffusion or count of equivalent paths. Where two fragments meet, a constant is per site, and is to be multiplied by both coverages. The adsorbate's atoms vibrate harmonically on a rigid slab, with imaginary modes and those under 50 cm⁻¹ raised to that, which understates the entropy of what is loosely bound.", "°C": [200, 300, 400], "forward": {"rev-vdW-DF2_zero_point_change_to_the_top_eV": -0.13, "rev-vdW-DF2_prefactor_over_the_top_at_300_°C_per_s": "1.4e+12", "log10_rate_constant_per_s": {"rev-vdW-DF2": [9.8, 10.3, 10.6], "r²SCAN+rVV10": [10.1, 10.5, 10.8], "optB88-vdW": [9.1, 9.7, 10.1], "RPBE": [9.0, 9.6, 10.0], "range": [1.1, 0.9, 0.8], "range_without_RPBE": [1.0, 0.8, 0.7]}}, "backward": {"rev-vdW-DF2_zero_point_change_to_the_top_eV": -0.08, "rev-vdW-DF2_prefactor_over_the_top_at_300_°C_per_s": "5.6e+12", "log10_rate_constant_per_s": {"rev-vdW-DF2": [0.7, 2.9, 4.4], "r²SCAN+rVV10": [-1.1, 1.4, 3.1], "optB88-vdW": [0.2, 2.4, 4.0], "RPBE": [-0.1, 2.2, 3.8], "range": [1.8, 1.5, 1.3], "range_without_RPBE": [1.8, 1.5, 1.3]}}, "from_the_gas": {"about": "Of an ideal gas that is trapped at every collision, and then either leaves or takes this step, on 15 sites a nm².", "collisions_per_site_and_s_at_10_Pa": [14000.0, 13000.0, 12000.0], "log10_chance_per_collision": {"rev-vdW-DF2": [0.0, -0.1, -0.2], "r²SCAN+rVV10": [0.0, 0.0, 0.0], "optB88-vdW": [-0.1, -0.3, -0.6], "RPBE": [-4.4, -4.2, -4.0], "range": [4.4, 4.2, 4.0], "range_without_RPBE": [0.1, 0.3, 0.6]}}}, "in_rev-vdW-DF2": {"apart": {"PH3*": "P to 1 Ni", "H*": "H to 1 Si", "PH2*": "P to 1 Ni and 1 Si"}, "along_the_path": {"before": {"eV_against_the_top_on_the_structures_mesh": -0.36, "parting_P1–H4_Å": 1.43, "bonded": "P to 1 Ni"}, "top": {"eV_against_the_top_on_the_structures_mesh": 0.0, "parting_P1–H4_Å": 1.7, "bonded": "P to 1 Ni and 1 Si; H to 1 Si"}, "after": {"eV_against_the_top_on_the_structures_mesh": -1.0, "parting_P1–H4_Å": 3.24, "bonded": "P to 1 Ni and 1 Si; H to 1 Si"}}, "at_the_top": {"bonds_to_the_slab_Å": {"P1–Ni(s)": [2.22], "P1–Si(s)": [2.55], "H4–Si(s)": [1.82]}, "own_bonds_Å": {"P1–H2": 1.43, "P1–H3": 1.43, "P1–H4": 1.7}, "bader_charge_e": -0.18, "bader_charges_e": {"P1": 0.89, "H2": -0.42, "H3": -0.44, "H4": -0.22}, "work_function_eV": {"clean": 4.92, "with_it": 4.56}, "d_band_centre_of_the_bonded_atoms_when_clean_eV": -2.02, "largest_move_of_a_slab_atom_Å": 0.28, "wavenumbers_cm-1": "679i 130 198 264 434 538 565 877 994 1051 2236 2292", "structure_Å": "P1 0.00 0.00 1.47; H2 0.44 1.19 2.14; H3 -0.38 -0.76 2.62; H4 1.63 -0.40 1.24; Si(s) -0.18 -1.76 -0.36; Ni(s) -1.53 0.34 -0.10; Si(s) 2.99 -0.58 0.04"}}, "notes": ["No barrier was sought between the gas and its adsorbed state."], "run_times": ["a search for a fragment's poses with the learned potential PET-MAD (94 atoms): 167 s on 16 vCPUs (AMD EPYC).", "a search for a step's saddles with the learned potential PET-MAD (94 atoms): 1,408 s on 16 vCPUs (AMD EPYC).", "rev-vdW-DF2 search for a saddle and its ends in our DFT code, with the learned potential PET-MAD choosing the steps, 2 runs (94 atoms): 642 to 1,219 s each on 16 vCPUs (AMD EPYC).", "rev-vdW-DF2 relaxation of a slab in our DFT code (90 atoms): 40 s on 16 vCPUs (AMD EPYC).", "rev-vdW-DF2 single point on a slab in our DFT code, with a search for lower electronic states, 3 runs (90 to 94 atoms): 27 to 354 s each on 16 vCPUs (AMD EPYC).", "r²SCAN+rVV10 single point on a slab in our DFT code, with a search for lower electronic states, 2 runs (90 to 94 atoms): 126 to 307 s each on 16 vCPUs (AMD EPYC).", "optB88-vdW single point on a slab in our DFT code, with a search for lower electronic states, 2 runs (90 to 94 atoms): 44 to 74 s each on 16 vCPUs (AMD EPYC).", "RPBE single point on a slab in our DFT code, with a search for lower electronic states, 2 runs (90 to 94 atoms): 29 to 69 s each on 16 vCPUs (AMD EPYC).", "searches for saddles and their ends with a learned potential, and not DFT (94 atoms): 20 s on one shared H100.", "rev-vdW-DF2 force constants of an adsorbate by finite differences in our DFT code (94 atoms): 411 s on 16 vCPUs (AMD EPYC)."]}